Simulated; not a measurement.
{"formula": "Tl2AsHS4", "space_group": "P1", "property": "orbital make-up of the electronic states", "method": {"name": "r²SCAN+rVV10, with Löwdin's projections of the states", "program": "our DFT code", "known_error": "In our tests on 61 crystals, our DFT code and VASP agreed within 0.05 eV on a centre and 1 point on a share nine times in ten, but another choice of orbitals often changes a share by 10 to 60% of itself, and typically moves a centre by 0.1 eV, or by 0.3 for an early metal's d and 0.7 for a metal's p."}, "notes": ["Our DFT code projects the states on free atoms' orbitals, made orthogonal by Löwdin's method, and our own script averages over energy, so counts and shares are approximate.", "A shell's centre is the mean energy of the middle 80% of its filled states, over all its element's atoms, and its marks are the means around their 10% and 90% points. Its count includes its share of the bonds, so a formally empty shell has one too.", "Energies are from the valence-band top, and states are counted down to −12 eV, or −17 for Tl 6s, Tl 6p, As 4s, As 4p and S 3p. A shell may have gaps between its marks, so its centre is a mean and needn't be a level. Weight in a distant band can pull a mark far out, and the centre too.", "The shares of the highest filled and the lowest empty state are means over any states that are degenerate with them. Those within 0.3 eV can differ, since a flatter band nearby can outweigh that state.", "The rest of the states lies in shells that aren't named, such as most elements' outer s, or in no orbital, as between the atoms.", "These states are calculated without spin–orbit coupling, which would split Tl 6p.", "The remaining notes are on the crystal's structure and ground state.", "The gap in r²SCAN+rVV10 is typically 20 to 30% too narrow, by our tests.", "With spin–orbit coupling a gap in r²SCAN+rVV10 is usually too narrow, so it needn't be nearer the real one than the gap without."], "structure": {"cell": {"a": 6.226, "b": 6.361, "c": 6.361, "alpha": 103.77, "beta": 117.14, "gamma": 107.57}, "sites": [["Tl", "1a", 0, 0, 0], ["Tl", "1a", 0.5189, 0.189, 0.6918], ["As", "1a", 0.9898, 0.4752, 0.5166], ["H", "1a", 0.6056, 0.6307, 0.2898], ["S", "1a", 0.0953, 0.5349, 0.9073], ["S", "1a", 0.3485, 0.5533, 0.5115], ["S", "1a", 0.6357, 0.1223, 0.226], ["S", "1a", 0.8788, 0.7614, 0.4046]], "relaxed_in": "r²SCAN+rVV10", "starting_structure": "a calculated one from the Alexandria database"}, "values": {"filled_shells": {"Tl 6s": {"electrons_per_atom": 1.9, "centre_eV": -4.07, "lower_mark_eV": -5.9, "upper_mark_eV": -0.7}, "Tl 6p": {"electrons_per_atom": 0.9, "centre_eV": null, "lower_mark_eV": null, "upper_mark_eV": -1.0}, "As 4s": {"electrons_per_atom": 1.4, "centre_eV": -12.94, "lower_mark_eV": -15.7, "upper_mark_eV": -8.4}, "As 4p": {"electrons_per_atom": 2.8, "centre_eV": null, "lower_mark_eV": null, "upper_mark_eV": -3.4}, "H 1s": {"electrons_per_atom": 0.5, "centre_eV": -5.85, "lower_mark_eV": -8.0, "upper_mark_eV": -3.6}, "S 3p": {"electrons_per_atom": 4.5, "centre_eV": -2.45, "lower_mark_eV": -6.1, "upper_mark_eV": -0.6}}, "shares_within_0.3_eV_of_the_valence_band_top_percent": {"S 3p": 74, "Tl 6s": 20, "Tl 6p": 3, "As 4p": 1, "the rest": 2}, "shares_within_0.3_eV_of_the_conduction_band_bottom_percent": {"S 3p": 53, "As 4s": 22, "Tl 6p": 14, "As 4p": 2, "H 1s": 1, "Tl 6s": 1, "the rest": 6}, "shares_of_the_highest_filled_state_percent": {"S 3p": 71, "Tl 6s": 24, "Tl 6p": 1, "the rest": 2}, "shares_of_the_lowest_empty_state_percent": {"S 3p": 50, "As 4s": 23, "Tl 6p": 18, "As 4p": 2, "H 1s": 1, "the rest": 7}}, "ground_state": {"method": "r²SCAN+rVV10", "program": "our DFT code", "energy_above_hull_meV_per_atom": 44, "magnetic_order": "none"}, "notes_on_the_results": {"notes": ["Part of Tl 6p lies far down, among the s bands, which pull its lower mark down to −13.3 eV, and can pull its centre too, which comes out at −4.13 eV, so neither is given as a value.", "Part of As 4p lies far down, among the s bands, which pull its lower mark down to −12.9 eV, and can pull its centre too, which comes out at −6.74 eV, so neither is given as a value."]}, "run_times": {"this_property": ["Our DFT code, r²SCAN+rVV10 single point with density of states (8 atoms, 5×5×5 k-mesh, 1,210-point k-mesh for the density of states): 55 s on 16 vCPUs (Intel Xeon)."]}}